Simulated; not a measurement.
{"step": "N2O* → NO* + N*", "covered_by": "CH2CHCHCH2*, 2 in the cell, or 1.8 a nm²", "face": "Mo(110)", "about": "Part of a network of reactions for the thermal atomic layer deposition of Mo on itself. The slab was cut from the crystal at rev-vdW-DF2's lattice (a = 3.149 Å), and is 6.7 Å thick, with its lowest 50% of atoms held. In rev-vdW-DF2's tests of this slab with Cl, CO and an adatom, a finer k-mesh than the energies' moved an energy of adsorption by up to 0.03 eV (1.5%), a wider cell (where the site was the same) by 0.02 eV (0.8%), and more held layers by 0.02 eV (0.9%), where the percentages are of those energies' mean size. ", "method": "Plane-wave PAW DFT in our DFT code. rev-vdW-DF2 made the structures and vibrations, from starts that learned potentials proposed, and r²SCAN+rVV10, optB88-vdW and RPBE are single points on those structures. optB88-vdW is close kin to rev-vdW-DF2, so their agreement shows little. RPBE has no dispersion, so it binds large fragments too weakly, to the slab and to each other. A star marks what is adsorbed. Energies are electronic, with no zero-point energy unless they say so. PET-MAD ran with D3 dispersion. The slab is Mo64, with its lowest 32 atoms held, in a cell of 1.12 nm² by 22.5 Å, with a dipole correction. Its k-mesh is 2×2 shifted for structures and 3×3 for energies, which are extrapolated from a Gaussian smearing of 0.2 eV. Each energy had a search for lower electronic states. rev-vdW-DF2's also tested for a magnet, and the other methods have spin only where it found one. In a bond or a structure the slab's atoms are marked (s) and the layer's (l), and z is from the slab's highest atom under the layer alone. Atoms count as bonded within 1.22 times the sum of their covalent radii plus 0.1 Å, and hollows of different stacking aren't told apart. Wavenumbers are with the slab held still, so by the reduced mass the stretch of a bond to one of its atoms is too low, by up to about half where that atom is much the lighter. The layer is held still too, so the stretch of a heavy atom's bond to one of its light atoms can be several times too low. The layer's copies are spectators, and whatever the equation names is added to them. Every structure has that same count, which stay whole on the slab but are arranged anew, and its energy is taken against the layer alone, as its own search arranged it, which needn't be the lowest way. What is added can squeeze the spectators into the rest of a small cell, which can cost more than on a wide face at this coverage. Only a metal atom that is added, bare or in a complex, may bond to spectators, and not if one of its ligands is their like. Any other bond to one counts as another species, and so as another step. Whether such a layer would form, or last at a process's temperature, isn't tested here. Each reactant and product is at its lowest found, in a cell of its own with the whole layer. But N2O* was sought by landing the free molecule, so a lower form may lie behind a barrier. A path may pass through such a form, and the values still count from the given one.", "the_layer_alone_in_rev-vdW-DF2": {"copies_by_their_bonds": {"C to 2 Mo (×4); H to 1 Mo": 1, "C to 1 Mo; C to 2 Mo (×2); C to 3 Mo; H to 1 Mo (×2)": 1}}, "search": "The learned potential PET-MAD began 18 scans and 40 guesses with the bonds half made, tried tops in 112 further arrangements of the spectators, and refined the lowest. DFT tried 3 of its lowest paths, and a lower one may exist. Moves between sites, of the spectators too, are taken to be faster than the step.", "known_errors": ["Against 15 barriers of small molecules on Ru, Rh, Ir and NiAl, derived from measurements (three are those of functionals that match molecular beams, one of them RPBE), the mean absolute error was 0.41 eV (46% of the mean size) in rev-vdW-DF2, 0.50 (55%) in r²SCAN+rVV10, 0.35 (39%) in optB88-vdW and 0.16 (18%) in RPBE. On average rev-vdW-DF2 put the 7 from the gas 0.56 eV (77%) too low, the 5 splittings on the surface 0.29 eV (31%) too low and the 3 recombinations 0.28 eV (22%) too high. In rev-vdW-DF2, 29 differences between them of over 0.2 eV (0.87 on average) were 58% off, and 86% had the right sign. So rev-vdW-DF2 missed our pass mark (0.2 eV and 25%, with differences under 50% off and 85% right in sign). RPBE met it. Trends between faces are barely tested. No measured case had a halogen, a precursor or a large ligand, or was on Mo or a silicide.", "That check is of clean faces. Among spectators only two values were checked, water's binding among O on Ru and CO's barrier to burning among O on Rh (with 0.44 of a layer, against the measured 0.5), and the mean absolute error was 0.18 eV (20% of the mean size) in rev-vdW-DF2, 0.33 (37%) in r²SCAN+rVV10, 0.18 (21%) in optB88-vdW and 0.27 (30%) in RPBE. These are too few for a pass.", "A lower arrangement may exist. A fragment that is no step's reactant has seldom had such a start.", "Of 161 random states and tops on covered faces, a search twice as long from another seed found one lower by over 0.1 eV for 29 (18%), by 1.12 eV at most, and only a higher one for 25. It found one for 1 of the 2 that had none.", "In 14 random cases with no spin in the narrower cells, VASP's r²SCAN+rVV10 gave the saddles' heights over their two ends within 0.008 eV of this program's on average (1.0% of their mean size), and 0.04 eV at worst."], "outcome": "The top is a saddle that was converged on DFT's forces, with a negative curvature along its mode. DFT relaxations from its two sides gave the structures before and after it. Those could stop at 0.05 eV/Å, so either may be a shelf and no true minimum.", "top_above_the_reactants_eV": {"covered": {"rev-vdW-DF2": 0.43, "r²SCAN+rVV10": 0.47, "optB88-vdW": 0.42, "RPBE": 0.41, "range": "0.06 eV, 14% of their mean size (0.05 eV without RPBE)"}}, "top_above_the_free_molecule_eV": {"covered": {"rev-vdW-DF2": -2.44, "r²SCAN+rVV10": -2.62, "optB88-vdW": -2.54, "RPBE": -1.37, "range": "1.25 eV, 56% of their mean size (0.18 eV without RPBE)", "signs": "agree"}}, "top_above_the_products_eV": {"covered": {"rev-vdW-DF2": 2.72, "r²SCAN+rVV10": 3.01, "optB88-vdW": 2.67, "RPBE": 2.62, "range": "0.39 eV, 14% of their mean size (0.34 eV without RPBE)"}}, "reaction_energy_eV": {"covered": {"rev-vdW-DF2": -2.29, "r²SCAN+rVV10": -2.54, "optB88-vdW": -2.25, "RPBE": -2.21, "range": "0.33 eV, 14% of their mean size (0.29 eV without RPBE)", "signs": "agree"}}, "entrance": "PET-MAD pressed the molecule through the layer onto the slab and lifted it off in several ways, and DFT relaxed only the highest point of the lowest one or two, with the height of its centre held and springs that keep its bonds from stretching far, which can raise it. A point whose layer then moved by over 0.8 Å is passed over, so the easiest way in may be lower. It lay 4.7 Å from the slab, and at -0.16 eV against the free molecule in rev-vdW-DF2. So no clear barrier over the gas was seen, but the potential may hide one further in.", "rates": {"about": "By transition-state theory, at kT/h over the highest in free energy of the top and the two sides, with no tunnelling, diffusion or count of equivalent paths. Where two fragments meet, a constant is per site, and is to be multiplied by both coverages. The adsorbate's atoms vibrate harmonically on a rigid slab, with imaginary modes and those under 50 cm⁻¹ raised to that, which understates the entropy of what is loosely bound. They leave out the layer's own vibrations and the entropy of its arrangements.", "°C": [200, 300, 400], "forward": {"rev-vdW-DF2_zero_point_change_to_the_top_eV": -0.03, "rev-vdW-DF2_prefactor_over_the_top_at_300_°C_per_s": "6.3e+12", "log10_rate_constant_per_s": {"rev-vdW-DF2": [8.6, 9.4, 9.9], "r²SCAN+rVV10": [8.1, 9.0, 9.6], "optB88-vdW": [8.6, 9.4, 9.9], "RPBE": [8.7, 9.5, 10.0], "range": [0.6, 0.5, 0.4], "range_without_RPBE": [0.5, 0.4, 0.3]}}, "backward": {"rev-vdW-DF2_zero_point_change_to_the_top_eV": -0.01, "rev-vdW-DF2_prefactor_over_the_top_at_300_°C_per_s": "7.7e+12", "log10_rate_constant_per_s": {"rev-vdW-DF2": [-16.0, -11.0, -7.4], "r²SCAN+rVV10": [-19.1, -13.5, -9.6], "optB88-vdW": [-15.5, -10.5, -7.0], "RPBE": [-15.0, -10.1, -6.6], "range": [4.1, 3.4, 3.0], "range_without_RPBE": [3.6, 3.0, 2.6]}}, "from_the_gas": {"about": "Of an ideal gas that is trapped at every collision, and then either leaves or takes this step, on 15 sites a nm². It assumes a free way to where the path begins, which may be a ready hole in the layer, so the real chance may be orders of magnitude lower.", "collisions_per_site_and_s_at_10_Pa": [12000.0, 11000.0, 10000.0], "log10_chance_per_collision_if_the_way_in_is_free": {"rev-vdW-DF2": [0.0, 0.0, 0.0], "r²SCAN+rVV10": [0.0, 0.0, 0.0], "optB88-vdW": [0.0, 0.0, 0.0], "RPBE": [0.0, 0.0, 0.0], "range": [0.0, 0.0, 0.0], "range_without_RPBE": [0.0, 0.0, 0.0]}}}, "in_rev-vdW-DF2": {"apart": {"N2O*": "N to 3 Mo; N to 1 Mo; O to 1 Mo", "N*": "N to 3 Mo", "NO*": "N to 3 Mo; O to 2 Mo"}, "along_the_path": {"before": {"eV_against_the_top_on_the_structures_mesh": -0.4, "parting_N1–N2_Å": 1.35, "bonded": "N to 3 Mo; N to 1 Mo; O to 1 Mo"}, "top": {"eV_against_the_top_on_the_structures_mesh": 0.0, "parting_N1–N2_Å": 1.79, "bonded": "N to 3 Mo; N to 1 Mo; O to 1 Mo"}, "after": {"eV_against_the_top_on_the_structures_mesh": -2.04, "parting_N1–N2_Å": 2.79, "bonded": "N to 3 Mo (×2); O to 1 Mo"}}, "at_the_top": {"bonds_to_the_slab_Å": {"N1–Mo(s)": [1.99, 2.04, 2.16], "N2–Mo(s)": [2.06], "O3–Mo(s)": [2.08]}, "own_bonds_Å": {"N1–N2": 1.79, "N2–O3": 1.32}, "bader_charge_e": -1.8, "bader_charges_e": {"N1": -1.01, "N2": -0.14, "O3": -0.65}, "work_function_eV": {"the_layer_alone": 3.87, "with_it": 4.15}, "wavenumbers_cm-1": "371i 180 229 332 373 404 480 553 989", "to_the_nearest_spectators_Å": ["O3–H(l) 2.33", "O3–H(l) 2.41"], "structure_Å": "N1 0.00 0.00 1.11; N2 1.64 0.10 1.83; O3 2.08 -1.14 1.92; Mo(s) 1.54 1.00 -0.02; Mo(s) -0.34 -1.52 -0.12; Mo(s) -1.25 1.10 -0.06; Mo(s) 2.46 -1.63 -0.05; H(l) 1.05 -3.13 2.58; H(l) 4.31 -0.54 2.60"}}, "notes": ["The clean face's top is no saddle."], "doubts": ["Some of these results are doubtful; see the notes after them."], "notes_on_the_results": {"doubts": ["In rev-vdW-DF2 2 of 4 starts of N2O* didn't stay as they were. The lowest of those became N2* + O*, 2.62 eV below the given state, which may be short-lived.", "On PET-MAD 15 of 56 starts of N2O* broke up, so it may split where it reaches the slab, as most of those starts put it in a ready hole in the layer. Its state is only the lowest that stayed whole."]}, "run_times": ["a search for a fragment's layers with the learned potential PET-MAD (114 atoms): 840 s on 16 vCPUs (AMD EPYC).", "anneals by molecular dynamics, and relaxations with a learned potential, and not DFT (84 atoms): 120 s on one shared H100.", "relaxations with a learned potential, and not DFT (84 atoms): 2 s on one shared H100.", "rev-vdW-DF2 relaxation of a slab in our DFT code, 5 runs (84 atoms): 75 to 239 s each on 16 vCPUs (AMD EPYC, Intel Xeon).", "rev-vdW-DF2 single point on a slab in our DFT code, with a search for lower electronic states, 4 runs (84 to 87 atoms): 33 to 390 s each on 16 vCPUs (AMD EPYC).", "a search for a fragment's poses with the learned potential PET-MAD (67 atoms): 565 s on 16 vCPUs (AMD EPYC).", "a search for a step's saddles with the learned potential PET-MAD, 2 runs (67 to 87 atoms): 824 to 1,146 s each on 16 vCPUs (AMD EPYC, Intel Xeon).", "a search for a fragment's poses among spectators with the learned potential PET-MAD (87 atoms): 553 s on 16 vCPUs (AMD EPYC).", "rev-vdW-DF2 search for a saddle and its ends in our DFT code, with the learned potential PET-MAD choosing the steps (87 atoms): 874 s on 16 vCPUs (Intel Xeon).", "r²SCAN+rVV10 single point on a slab in our DFT code, with a search for lower electronic states, 2 runs (84 to 87 atoms): 206 to 227 s each on 16 vCPUs (AMD EPYC, Intel Xeon).", "optB88-vdW single point on a slab in our DFT code, with a search for lower electronic states, 2 runs (84 to 87 atoms): 47 to 70 s each on 16 vCPUs (AMD EPYC).", "RPBE single point on a slab in our DFT code, with a search for lower electronic states, 2 runs (84 to 87 atoms): 57 to 106 s each on 16 vCPUs (AMD EPYC, Intel Xeon).", "rev-vdW-DF2 force constants of an adsorbate by finite differences in our DFT code (87 atoms): 483 s on 16 vCPUs (Intel Xeon)."]}